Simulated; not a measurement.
{"formula": "NH4BeF3", "space_group": "P2_1/c", "property": "electronic permittivity and Born charges", "method": {"name": "HSE06 perturbation theory, with the ions held, on the structure from r²SCAN+rVV10", "program": "dft", "known_error": "In our tests of HSE06 on 19 crystals without moments, the electronic permittivity was typically 2% from the measured one, and at worst 35% too low, but no tested crystal was molecular or hydrogen-bonded."}, "notes": ["The indices and the reflectance, at normal incidence, hold well below the gap and above the vibrations, and the polarisability is by Clausius and Mossotti's relation. A single permittivity is a mean over directions, and the single index and the reflectance follow from the mean electronic permittivity. The principal indices are listed lowest first, and the birefringence is their spread.", "Tensors have x along a and y in the plane of a and b, and a Born tensor is that of the atom at its site's listed position, with a row for each direction of the field. An element's sites are numbered in the structure's order.", "The structure's stability wasn't tested in HSE06.", "The remaining notes are on the crystal's structure and ground state.", "The gap in r²SCAN+rVV10 is typically 20 to 30% too narrow, by our tests."], "structure": {"cell": {"a": 5.699, "b": 4.561, "c": 13.392, "beta": 114.58}, "sites": [["N", "4e", 0.1692, 0.2243, 0.3993], ["H", "4e", 0.0571, 0.0397, 0.3885], ["H", "4e", 0.0606, 0.0874, 0.8867], ["H", "4e", 0.2574, 0.2183, 0.347], ["H", "4e", 0.3141, 0.2279, 0.4782], ["Be", "4e", 0.4162, 0.1569, 0.1787], ["F", "4e", 0.1277, 0.2213, 0.1298], ["F", "4e", 0.4507, 0.738, 0.3934], ["F", "4e", 0.4539, 0.6848, 0.7056]], "relaxed_in": "r²SCAN+rVV10", "starting_structure": "a measured one from the Crystallography Open Database"}, "values": {"electronic_permittivity": 1.84, "refractive_index": 1.36, "principal_refractive_indices": [1.35, 1.36, 1.362], "birefringence": 0.013, "reflectance_below_the_gap": 0.023, "electronic_polarisability_Å3_per_formula_unit": 4.14, "electronic_permittivity_tensor": [[1.84, 0, 0.01], [0, 1.86, 0], [0.01, 0, 1.83]], "born_charges_e": [{"site": "N", "mean": -0.59, "tensor": [[-0.54, 0.01, -0.11], [-0.01, -0.62, -0.01], [-0.14, -0.01, -0.6]]}, {"site": "H1", "mean": 0.48, "tensor": [[0.48, 0.28, 0.06], [0.29, 0.71, 0.08], [0.07, 0.08, 0.26]]}, {"site": "H2", "mean": 0.49, "tensor": [[0.5, 0.3, 0.07], [0.3, 0.71, 0.08], [0.08, 0.09, 0.27]]}, {"site": "H3", "mean": 0.38, "tensor": [[0.48, 0.01, -0.11], [0.02, 0.32, -0.02], [-0.12, -0.01, 0.33]]}, {"site": "H4", "mean": 0.51, "tensor": [[0.34, 0.01, 0.2], [0.01, 0.25, 0.05], [0.25, 0.05, 0.95]]}, {"site": "Be", "mean": 1.79, "tensor": [[1.79, -0.07, 0.02], [0, 1.79, 0.04], [-0.09, -0.08, 1.8]]}, {"site": "F1", "mean": -1.07, "tensor": [[-1.28, 0.07, -0.19], [0.05, -1.14, 0.02], [-0.2, 0.04, -0.8]]}, {"site": "F2", "mean": -1.01, "tensor": [[-1.01, 0.06, 0.07], [0.07, -0.81, -0.07], [0.1, -0.11, -1.21]]}, {"site": "F3", "mean": -0.99, "tensor": [[-0.76, -0.09, -0.02], [-0.06, -1.21, -0.31], [0.04, -0.29, -1.0]]}]}, "measured": ["Measured on NH4BeF3 (phase not stated): refractive index 1.34 (at 589 nm)."], "ground_state": {"method": "r²SCAN+rVV10", "program": "dft", "energy_above_hull_meV_per_atom": 0, "magnetic_order": "none"}, "notes_on_the_results": {"notes": ["The remaining notes are on the crystal's structure and ground state.", "Its volume ends 7% smaller than in the measured structure from which it began. The calculation leaves out thermal and zero-point expansion.", "The crystal's relaxation began in space group Pc with 36 atoms in the primitive cell, and ended within 0.03 Å of the higher symmetry of space group P2_1/c."]}, "run_times": {"this_property": ["HSE06 single point (36 atoms, 8 k-points): 15 s on 16 vCPUs (Intel Xeon).", "HSE06 DFPT permittivity and Born charges with their ground state (36 atoms, 8 k-points, further k-points of its own for the field's response): 54 s on 16 vCPUs (Intel Xeon).", "Together these used 18 vCPU-minutes."]}}